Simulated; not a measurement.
{"formula": "RbTi3NbO9", "space_group": "Pmn2_1", "property": "band gap", "method": {"name": "HSE06, without phonons or spin–orbit coupling, but for the values that name the coupling", "program": "dft"}, "notes": ["Coordinates of k are in the reciprocal axes of the conventional cell."], "structure": {"cell": {"a": 3.801, "b": 6.398, "c": 14.993}, "sites": [["Rb", "2a", 0, 0.2164, 0], ["Ti", "2a", 0, 0.2363, 0.3747], ["Ti", "2a", 0, 0.6865, 0.2976], ["Ti", "2a", 0, 0.6972, 0.7156], ["Nb", "2a", 0, 0.2445, 0.6214], ["O", "2a", 0, 0.1746, 0.5008], ["O", "2a", 0, 0.3429, 0.2428], ["O", "2a", 0, 0.3519, 0.7627], ["O", "2a", 0, 0.5296, 0.3981], ["O", "2a", 0, 0.5419, 0.6077], ["O", "2a", 0, 0.7637, 0.8477], ["O", "2a", 0, 0.7568, 0.1544], ["O", "2a", 0, 0.9372, 0.3457], ["O", "2a", 0, 0.9452, 0.6631]], "relaxed_in": "r²SCAN", "starting_structure": "a calculated one from the Materials Project"}, "values": {"band_gap_eV": 4.09, "gap_type": "indirect", "valence_top_at": "zone-boundary point k = (0.5, 0.5, 0)", "conduction_bottom_at": "Γ", "least_direct_gap_eV": 4.38, "least_direct_gap_at": "Γ", "band_gap_with_spin_orbit_eV": 4.09}, "ground_state": {"method": "r²SCAN", "program": "dft", "energy_above_hull_meV_per_atom": 0, "band_gap_eV": 3.0, "magnetic_order": "none"}, "notes_on_the_results": {"notes": ["Spin–orbit coupling doesn't change the gap in r²SCAN on this structure, and so is taken not to change HSE06's."], "on_the_method": {"known_error": "In our tests on 35 oxides of early transition metals to which it gave over 4 eV, HSE06's gap was always wider than the measured one, mostly an edge of absorption, by 1.0 eV on average."}}, "run_times": {"this_property": ["HSE06 single point with band energies (28 atoms, 24 k-points, bands at 5 k-points): 34 s on 16 vCPUs (AMD EPYC).", "r²SCAN+SOC single point with band energies (28 atoms, 24 k-points, with a search for the band edges over many further k-points): 2.9 min on 16 vCPUs (Intel Xeon).", "Together these used 55 vCPU-minutes.", "Of these, the runs added for a study of the band edges with spin–orbit coupling (methods run: r²SCAN+SOC) used 46 vCPU-minutes.", "A calculation may also rest on runs that weren't added for it."]}}